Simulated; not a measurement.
{"reaction": "GeCl(NMe2)3 → Ge(NMe2)3 + Cl", "what": "Loss of Cl from chlorotris(dimethylamino)germane as a radical, in the gas", "ligands": {"NMe2": "dimethylamido"}, "about": "Each species is calculated as one uncharged molecule in vacuum, in its lowest form found, whatever its form in a real solid, liquid or vapour. Molecules are chosen to fill series, and some have never been made.", "series": ["Loss of Cl from MCl(NMe2)3 as a radical, in the gas", "Loss of X from Ge(NMe2)3X as a radical, in the gas", "Loss of Cl from GeClZ3 as a radical, in the gas", "Loss of Cl from GeClₙ(NMe2)₄₋ₙ as a radical, in the gas"], "method": {"program": "The DFT code, in Gaussian basis sets, with all electrons and scalar relativity (X2C).", "structures": "Shapes, conformers and spins were searched with the learned potential OrbMol-v2. The lowest few of each spin were then relaxed in PBE0-D3(BJ), which also gave the harmonic vibrations. That used x2c-TZVPPall on C and H, and the energies' basis on other atoms.", "energies": "Single points on those structures, each with a search for lower electronic states, in x2c-TZVPPall (quadruple zeta from K on) with added diffuse functions, and with no counterpoise correction. Open shells are unrestricted, and so is a singlet where that lowers it. Each species has the spin that is lowest in ωB97M-V, which is the main method. ωB97M(2) is a double hybrid.", "CCSD(T)": "On restricted Hartree–Fock orbitals, in x2c-TZVPPall, plus MP2's change on going to x2c-QZVPPall with added diffuse functions. Hf to Hg instead have cc-pwCVTZ-PP and cc-pwCVQZ-PP, with core potentials. The valence is correlated, with any shells just under it, and the rest is frozen. It isn't extrapolated to a complete basis.", "thermal_terms": "An ideal gas at 1 bar, of rigid rotors with PBE0-D3(BJ)'s unscaled harmonic vibrations. The entropy of modes under about 100 cm⁻¹ is damped by Grimme's formula. Only one conformer counts, so entropies and free energies of floppy molecules are rough. All the methods share these terms, and the spin–orbit shift.", "charges_and_bond_orders": "Intrinsic charges and spin populations come from the DFT code's own form of intrinsic atomic orbitals, and bond orders are Wiberg–Mayer indices in similar orbitals.", "spin_orbit_coupling": "Only degenerate radicals' first-order lowering is counted, from their PBE0 orbitals, or for a free atom from the DFT code's built-in PBE atom."}, "check_against_measurements": "On 36 measured main-group bond enthalpies (nearly all to H, halogens or alkyls, and none of them to Ga or In), ωB97M-V is off by a mean of 10 kJ/mol (3.1%), and passes the marks that were set beforehand. Its changes between like molecules are 18% off, and 40 of the 40 clear ones have the right sign. The other methods' mean errors are PBE0-D3(BJ) 4.7% on 39, r²SCAN-D4 5.4% on 39, ωB97M(2) 3.3%, CCSD(T) 3.3% on 38. Cases that the two ωB97M functionals were probably fitted to don't count for those.", "check_of_the_search": "Of 139 random reactions that were searched again, with 2.5 times the effort and other random starts, 0 of 263 species and 2 of 32 saddles came out over 4 kJ/mol lower. The largest fall in a barrier was 41 kJ/mol (13%). The reaction enthalpies moved by a mean of 0.1 kJ/mol (0.04%). That leaves out 1 whose repeat hadn't ended.", "products_less_reactants": {"enthalpy_at_298_K_kJ_per_mol": {"ωB97M-V": 414.9, "PBE0-D3(BJ)": 404.0, "r²SCAN-D4": 391.8, "ωB97M(2)": 415.5, "CCSD(T)": 411.6}, "agreement": "The 5 values agree on its sign. They span 24 kJ/mol, or 6% of ωB97M-V's.", "its_parts_kJ_per_mol": {"ωB97M-V electronic energy": 424.5, "spin–orbit shift": -3.7, "PBE0-D3(BJ) zero-point energy": -8.3, "heating to 298 K": 2.3}, "PBE0-D3(BJ)_entropy_at_298_K_J_per_mol_K": 132, "ωB97M-V_Gibbs_energy_at_1_bar_kJ_per_mol": {"298 K": 376, "500 K": 348, "700 K": 320}, "D3(BJ)_dispersion's_part_of_PBE0's_value_kJ_per_mol": 12.6}, "the_broken_bond_in_PBE0-D3(BJ)": {"ligand": "Cl", "distances_Å": {"Ge–Cl": 2.191}, "bond_order": 0.76, "relaxed_force_constant_N_per_m": 192, "ligand's_intrinsic_charge_e": -0.38, "ligand's_Bader_charge_e": -0.61, "electronic_energy_to_part_the_unrelaxed_fragments_kJ_per_mol": 432, "their_relaxation_afterwards_kJ_per_mol": {"the rest": -18, "the ligand": 0}}, "ceilings_on_the_rate": {"method": "A rough ceiling, as no path was searched: the equilibrium constant, times the rate at which the two products would rejoin if every collision of hard spheres 5 Å across did so, and at most kT/h. A barrier to rejoining, a change of spin or the need to line up makes the real rate lower, perhaps by powers of ten. It's the forward rate alone, in the high-pressure limit, so a small molecule at a reactor's pressure can be far slower, and a surface far faster. The rates aren't checked against measurements, and an error of 10 kJ/mol changes one 8-fold at 300 °C. The methods share their entropies, whose error can be tenfold too, and isn't in the spread.", "200 °C": {"log10_of_the_rate_per_s": {"ωB97M-V": -29.0, "PBE0-D3(BJ)": -27.8, "r²SCAN-D4": -26.4, "ωB97M(2)": -29.1, "CCSD(T)": -28.6}, "spread_across_methods_in_powers_of_ten": 2.6, "in_ωB97M-V": {"set_by": "the products' parting", "ΔH_kJ_per_mol": 415, "log10_of_the_prefactor_of_exp(−ΔH/RT)_per_s": 16.8}}, "300 °C": {"log10_of_the_rate_per_s": {"ωB97M-V": -21.0, "PBE0-D3(BJ)": -20.0, "r²SCAN-D4": -18.9, "ωB97M(2)": -21.1, "CCSD(T)": -20.7}, "spread_across_methods_in_powers_of_ten": 2.2, "in_ωB97M-V": {"set_by": "the products' parting", "ΔH_kJ_per_mol": 415, "log10_of_the_prefactor_of_exp(−ΔH/RT)_per_s": 16.8}}, "400 °C": {"log10_of_the_rate_per_s": {"ωB97M-V": -15.4, "PBE0-D3(BJ)": -14.5, "r²SCAN-D4": -13.6, "ωB97M(2)": -15.4, "CCSD(T)": -15.1}, "spread_across_methods_in_powers_of_ten": 1.8, "in_ωB97M-V": {"set_by": "the products' parting", "ΔH_kJ_per_mol": 415, "log10_of_the_prefactor_of_exp(−ΔH/RT)_per_s": 16.8}}}, "species": [{"species": "GeCl(NMe2)3", "name": "chlorotris(dimethylamino)germane", "formula": "C6H18ClGeN3", "spin": "singlet", "starts_relaxed": {"by the learned potential": 32, "by DFT, until clearly higher": 3}, "in_PBE0-D3(BJ)": {"bonds_to_the_centre": [{"ligand": "Cl", "count": 1, "distances_Å": {"Ge–Cl": 2.191}, "bond_order": 0.76, "relaxed_force_constant_N_per_m": 192, "ligand's_intrinsic_charge_e": -0.38}, {"ligand": "NMe2", "count": 1, "distances_Å": {"Ge–N": 1.818}, "bond_order": 0.84, "relaxed_force_constant_N_per_m": 321, "ligand's_intrinsic_charge_e": -0.29}, {"ligand": "NMe2", "count": 2, "distances_Å": {"Ge–N": 1.805}, "bond_order": 0.88, "relaxed_force_constant_N_per_m": 348, "ligand's_intrinsic_charge_e": -0.28}], "angles_degrees": {"Cl–Ge–N": [105, 108, 110], "N–Ge–N": [108, 110, 115]}, "centre's_charge_e": {"intrinsic": 1.25, "Bader": 2.14}, "dipole_moment_D": 2.05, "highest_filled_level_eV": -6.29, "orbital_gap_eV": 6.02, "zero_point_energy_kJ_per_mol": 653.2, "entropy_at_298_K_J_per_mol_K": 541, "strongest_harmonic_infrared_bands_[cm⁻¹,km/mol]": [[1002, 174], [1246, 134], [2971, 244], [2988, 149], [3042, 154]], "atoms_Å": "Ge 0.000 0.000 0.000; Cl 0.765 1.383 -1.518; C 0.140 1.196 2.523; N -0.699 0.974 1.367; C -1.501 2.128 1.028; H 0.743 0.312 2.733; H -0.486 1.389 3.401; H 0.818 2.054 2.404; H -0.893 3.020 0.823; H -2.108 1.933 0.143; H -2.181 2.364 1.854; C -2.676 -0.799 -0.470; N -1.278 -1.063 -0.703; C -1.002 -1.673 -1.983; H -3.241 -1.737 -0.524; H -3.114 -0.110 -1.208; H -2.819 -0.380 0.526; H 0.066 -1.871 -2.086; H -1.531 -2.629 -2.061; H -1.313 -1.044 -2.828; C 1.159 -2.287 1.140; N 1.401 -1.047 0.445; C 2.726 -0.512 0.623; H 1.858 -3.057 0.793; H 1.288 -2.193 2.229; H 0.146 -2.638 0.945; H 2.849 0.406 0.049; H 2.956 -0.294 1.677; H 3.472 -1.231 0.266"}}, {"species": "Ge(NMe2)3", "name": "tris(dimethylamido)germanium", "formula": "C6H18GeN3", "spin": "doublet", "⟨S²⟩_in_ωB97M-V": 0.757, "starts_relaxed": {"by the learned potential": 32, "by DFT, until clearly higher": 1}, "in_PBE0-D3(BJ)": {"bonds_to_the_centre": [{"ligand": "NMe2", "count": 3, "distances_Å": {"Ge–N": 1.858}, "bond_order": 0.9, "relaxed_force_constant_N_per_m": 247, "ligand's_intrinsic_charge_e": -0.27}], "angles_degrees": {"N–Ge–N": [105]}, "centre's_charge_e": {"intrinsic": 0.8, "Bader": 1.46}, "centre's_intrinsic_spin_population": 0.47, "dipole_moment_D": 0.06, "highest_filled_level_eV": -4.84, "orbital_gap_eV": 2.62, "zero_point_energy_kJ_per_mol": 644.9, "entropy_at_298_K_J_per_mol_K": 507, "strongest_harmonic_infrared_bands_[cm⁻¹,km/mol]": [[984, 304], [1237, 130], [2961, 371], [2970, 409], [3021, 236]], "atoms_Å": "Ge 0.000 0.000 0.000; C 1.467 -2.336 -0.831; N 0.511 -1.324 -1.198; C 0.576 -0.965 -2.593; H 2.510 -2.037 -1.021; H 1.364 -2.580 0.226; H 1.283 -3.248 -1.414; H -0.145 -0.178 -2.822; H 0.332 -1.833 -3.218; H 1.570 -0.608 -2.901; C -0.430 -0.677 2.765; N 0.504 -0.639 1.670; C 1.859 -0.383 2.091; H -0.461 0.261 3.341; H -0.145 -1.473 3.465; H -1.431 -0.890 2.394; H 2.211 -1.192 2.743; H 2.529 -0.337 1.229; H 1.967 0.559 2.649; C -2.592 -0.682 -1.055; N -1.858 -0.044 0.007; C -2.542 1.098 0.559; H -2.039 -1.545 -1.424; H -2.801 -0.011 -1.902; H -3.561 -1.031 -0.676; H -1.939 1.569 1.339; H -3.490 0.787 1.014; H -2.775 1.867 -0.192"}}, {"species": "Cl", "name": "chlorine atom", "formula": "Cl", "smiles": "[Cl]", "spin": "doublet", "⟨S²⟩_in_ωB97M-V": 0.752}], "run_times": ["search over shapes, conformers and spins, with the learned potential OrbMol-v2, 2 runs (28 to 29 atoms): 280 to 318 s each on 4 vCPUs (AMD EPYC).", "PBE0-D3(BJ) relaxations and vibrations, in the DFT code, 2 runs (28 to 29 atoms): 199 to 496 s each on 16 vCPUs (AMD EPYC).", "single points in four functionals, with PBE0's charges and bond orders, in the DFT code, 2 runs (28 to 29 atoms): 60 to 160 s each on 16 vCPUs (AMD EPYC).", "PBE0-D3(BJ) relaxations and vibrations, in the DFT code (1 atoms): 5 s on 4 vCPUs (Intel Xeon).", "single points in four functionals, with PBE0's charges and bond orders, in the DFT code (1 atoms): 7 s on 4 vCPUs (Intel Xeon).", "CCSD(T) in a triple-zeta basis, and MP2 in a quadruple-zeta one, in the DFT code, 2 runs (28 to 29 atoms): 53 to 80 s each on one H200.", "CCSD(T) in a triple-zeta basis, and MP2 in a quadruple-zeta one, in the DFT code (1 atoms): 4 s on 4 vCPUs (AMD EPYC).", "PBE0-D3(BJ) single points of the two unrelaxed fragments, in the DFT code (28 atoms): 19 s on 8 vCPUs (AMD EPYC)."]}